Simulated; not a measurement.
{"formula": "AgZn2AlSe4", "space_group": "I-42m", "property": "point defect", "of": {"defect": "Yb on Ag's site"}, "method": {"name": "r²SCAN supercell at one k-point, searched from several starting structures in PBEsol, corrected for its size, and set against HSE06's band edges", "program": "VASP 6.6.1, with our DFT code for the band edges and the permittivity, and pydefect 0.10.1 for the correction", "known_error": "Levels of a 4f shell weren't checked against measurement, but in r²SCAN Eu's lay 1.1 and 2.9 eV nearer the valence band, in two crystals, than an empirical model of spectra puts them; formation energies were 0.5 eV off for Schottky and Frenkel pairs, nearly all in halides, and a like calculation of neutral oxygen vacancies was 0.8 eV off."}, "notes": ["Charges from +2 to −1 were calculated, in a supercell of 48 atoms whose images lie 10.8 Å apart. There, at one mean-value k-point, away from Γ, VASP relaxed 13 defect structures with PBEsol, and then, with r²SCAN, the best at each charge that the defect held. A relaxation stops, often at its first step in the second functional, once it is predicted to gain under 4 meV more in the first or 8 meV in the second, and that gain is counted. One that runs out of steps may have up to 50 meV left. The size correction (after Kumagai and Oba) uses a static permittivity of 9.0 to 9.3 by axis.", "Only the nearest neighbours are listed, so longer bonds may be left out.", "The remaining notes are on the crystal's structure and ground state.", "r²SCAN puts Cu's and Ag's filled d levels too high, so such a compound's gap is typically 0.6 to 1.1 eV too narrow, and can close."], "caution": "Some of these results are doubtful; see the notes after them.", "values": {"host_band_gap_eV": 2.21, "stable_charges": null, "transition_levels": [{"charges": "+2/+1", "above_valence_band_eV": null, "below_conduction_band_eV": null}, {"charges": "+1/0", "above_valence_band_eV": null, "below_conduction_band_eV": null}], "formation_energy_with_fermi_level_at_valence_band_top_eV": {"+2": -0.21, "+1": null, "0": null, "-1": 5.35}, "formation_energy_with_fermi_level_in_mid_gap_eV": null, "growth_for_these_energies": {"favours_the_defect": "most", "chemical_potentials_from_elements_at_0_K_eV": {"Yb": -3.91, "Ag": 0.0}, "in_equilibrium_with": ["the phases into which the crystal would decompose, in its place", "elemental Ag", "solid ZnSe from the Materials Project", "solid AgAlSe₂ from the Materials Project", "solid Yb₃Se₄ (structure by analogy)", "solid ZnAl₂Se₄ from the Materials Project"]}, "unpaired_electrons": {"+2": 1, "+1": 0}}, "structure": {"cell": {"a": 5.813, "c": 11.202}, "sites": [["Ag", "2a", 0, 0, 0], ["Zn", "4d", 0, 0.5, 0.25], ["Al", "2b", 0, 0, 0.5], ["Se", "8i", 0.2328, 0.2328, 0.3714]], "relaxed_in": "r²SCAN", "starting_structure": "a calculated one, made by putting other elements into a structure from the Materials Project or the Crystallography Open Database and relaxing it with the learned potential PET-OMat"}, "ground_state": {"method": "r²SCAN", "program": "our DFT code", "energy_above_hull_meV_per_atom": 10, "magnetic_order": "none"}, "notes_on_the_results": {"notes": ["Aligned by the mean electrostatic potential, HSE06's valence-band top lies 0.39 eV below r²SCAN's, and its conduction-band bottom 0.17 eV above r²SCAN's, whose gap is 1.65 eV with the supercell's settings. Unless it is said below, a deep level stays put while those edges move, so its depth changes by that edge's shift.", "No negative state was found to be stable in the gap (though the crossing (+1/−1) lies only 0.38 eV inside the conduction band).", "At a charge of +1, it has 4 Se at 2.73 to 2.78 Å, where Ag had 4 Se at 2.63 Å. At a charge of +2, with one unpaired electron and 57% of the atoms' spin on one Yb, it has 4 Se at 2.74 Å, where Ag had 4 Se at 2.63 Å.", "At a charge of −1 it or the atoms near it can rearrange, but the best such structure that was found misses being stable by 0.78 eV where it comes nearest: it has 4 Se at 2.77 to 2.81 Å and 1 Zn at 2.87 Å, where Ag had 4 Se at 2.63 Å, and lies 0.3 Å off the site, and one Zn atom has moved 1.3 Å towards the defect's site.", "These energies put the crystal 10 meV per atom above its competing phases of other formulas, which is within the functional's error, so it is taken as level with them, which narrows the chemical potentials' range or fixes them.", "The following capture's numbers are only for information, and aren't settled, since the energy of one of its two charges isn't. At a charge of +2 the defect can capture an electron from the conduction-band bottom, which frees 1.82 eV. Its luminescence isn't settled, since with the atoms held the charge of +1 came out below its relaxed state, so these numbers are only for information. The relaxation is −0.21 eV within the cell, and −0.13 eV with the correction for its size, which would put the emission's peak at 1.95 eV.", "Where Yb has a partly filled d or f shell, its levels are less sure, since r²SCAN misplaces such a shell. Spin–orbit coupling is left out, though it is strong in the f shell of Yb. At a charge of −1 the extra electrons spread widely from each of the search's usual starting structures that settled in PBEsol, whose conduction band lies too low. So four distorted starting structures were relaxed again at a k-point where that band lies 0.72 eV higher. The lowest structure that kept those electrons localised was relaxed in r²SCAN at the usual k-point, and kept them there too.", "At a charge of +1 the search missed a lower structure, that of the next charge, so its energy and levels aren't settled. That charge may be the lowest in mid-gap, so the energy there isn't settled.", "These numbers aren't settled, and are only for information. The charges that came out stable are +2, +1 and 0. With the Fermi level at the valence-band top, the formation energy came out at 0.17 eV at a charge of +1 and 2.36 eV at 0. Counted from the valence-band top, the runs put the level (+2/+1) at 0.39 eV and the level (+1/0) at 2.19 eV. In mid-gap the formation energy came out at 1.28 eV.", "With the Fermi level less than 0.11 eV above the valence-band top its energy is below zero, so it would form until it had pushed the Fermi level back."]}, "run_times": {"this_property": ["Our DFT code, r²SCAN single point (8 atoms, 75 k-points): 8 s on 4 vCPUs (Intel Xeon Platinum 8488C).", "Our DFT code, HSE06 single point with band energies (8 atoms, 75 k-points, bands at 3 k-points): 44 s on 16 vCPUs (Intel Xeon).", "Our DFT code, r²SCAN single point with band energies (8 atoms, 5×5×5 k-mesh, bands at 4 k-points): 10 s on 4 vCPUs (Intel Xeon).", "Our DFT code, r²SCAN DFPT Γ-point phonons, permittivity and Born charges with their ground state (8 atoms, 75 k-points, 7×7×7 k-mesh for the density and further k-points of its own for the field's response): 45 s on 16 vCPUs (AMD EPYC).", "pydefect, finite-size charge corrections, 16 runs: 2 to 3 s each on 4 vCPUs, summing to 33 s.", "Its runs, timed or not, include those on the perfect crystal, and any on an element, but not those behind its hull of competing phases."]}}